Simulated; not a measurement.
{"formula": "CrNiRu", "space_group": "P2_1/m", "property": "magnetic ground state among collinear orders", "method": {"name": "r²SCAN", "program": "dft", "known_error": "On metals of V to Ni other than oxides and halides in our tests, it told rightly whether a magnet has a net moment or is an antiferromagnet in 82 of 96, made strong magnets' net moments 14% too large on average, and gave moments to 13 of 22 that have no magnetic order. Its competing phases and elements may have used any of our builds. Put on one zero, their energies agreed within 0.13 meV per atom in nine of ten, but about one magnetic run in fifty ended in another state."}, "notes": ["The moments are spins alone, and a site's is that within a sphere whose radius is about 0.4 of its atom's shortest bond.", "r²SCAN puts the magnetic metals Cr, Fe and Co too low in energy beside many of their compounds, so one that has been made can seem unstable, most of all where that element is among its competing phases.", "Plain r²SCAN's moments in the antiferromagnetic metals that we tested were about right where the measured ones are large, but 1 to 2 μB too high where those are about 2 μB or less. Plain r²SCAN also gives moments, small or large, to many metals that have no magnetic order."], "caution": "Some of these results are doubtful; see the notes after them.", "structure": {"cell": {"a": 4.477, "b": 4.138, "c": 4.56, "beta": 119.79}, "sites": [["Cr", "2e", 0.003, 0.25, 0.1768], ["Ni", "2e", 0.3505, 0.25, 0.847], ["Ru", "2e", 0.6743, 0.25, 0.489]], "relaxed_in": "r²SCAN", "starting_structure": "a calculated one from the Alexandria database"}, "values": {"magnetic_order": "antiferromagnetic", "kind_of_order_is_decided_in_this_method": true, "net_moment_μB_per_formula_unit": 0.0, "site_moments_μB": {"Cr": [2.14, -2.14], "Ru": [0.54, -0.54]}, "list_of_orders": [{"order": "the ground state's order (spins opposed in all of the Cr–Ru pairs at 2.50 Å, all at 2.61 Å, all of the Cr–Cr pairs at 2.61 Å, none at 3.61 Å, none at 4.44 Å and half at 4.47 Å)", "energy_meV_per_magnetic_atom": -101}, {"order": "spins opposed in all of the Cr–Ru pairs at 2.50 Å, none at 2.61 Å, all of the Cr–Cr pairs at 2.61 Å, none at 3.61 Å, all at 4.44 Å and half at 4.47 Å (0.3 μB on Ru)", "energy_meV_per_magnetic_atom": -94}, {"order": "spins opposed in all of the Cr–Cr pairs at 2.61 Å, all at 3.61 Å, all at 4.44 Å and half at 4.47 Å (0.1 μB on Ru)", "energy_meV_per_magnetic_atom": -82}, {"order": "Cr opposed to Ru (spins opposed in all of the Cr–Ru pairs at 2.50 Å, all at 2.61 Å, none of the Cr–Cr pairs at 2.61 Å, none at 3.61 Å, none at 4.44 Å and none at 4.47 Å) (0.7 μB on Ru)", "energy_meV_per_magnetic_atom": 0}]}, "ground_state": {"method": "r²SCAN", "program": "dft", "energy_above_hull_meV_per_atom": 88}, "notes_on_the_results": {"notes": ["By their coarse meshes of k-points, the list's energies can be several meV off.", "Spins are opposed in all of the Cr–Cr pairs at 2.61 Å and in none at 3.61 Å. The spins form (001) layers 1.4 to 2.6 Å apart, two up and two down.", "This is the lowest state found from 26 collinear starts. The list's distances and energies, per Cr, are from rougher runs with fewer k-points, on one structure close to the final one. With the two compared states relaxed and with the full k-points, this state lies 77 meV per Cr below the state without moments. The list leaves out further states, from −59 up."]}}